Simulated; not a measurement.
{"formula": "TiTa2O6", "space_group": "P4_2/mnm", "property": "infrared spectrum", "method": {"name": "r²SCAN+U (U = 1.4 eV on Ti), from the harmonic vibrations at Γ and the Born charges, with those charges from Berry phases, and with the electronic permittivity in HSE06", "program": "dft", "known_error": "In our tests of r²SCAN on 200 measured infrared and Raman lines of 41 crystals, half of the frequencies were within 1.6% and nine in ten within 7%, soft ones worst, but no intensity was compared with a measurement; none of those tests was on a magnet."}, "notes": ["In our tests HSE06's electronic permittivity was 5% below the measured one in MnO, and 7 to 25% below PBEsol+U's in four oxides.", "By symmetry, the optical modes are 4A1g + 2B1g + 4B2g + 6Eg, seen in Raman spectra alone; 4A2u + 8Eu, seen in infrared spectra alone; and A1u + 2A2g + 5B1u + B2u, seen in neither.", "Only a few kinds of bond are examined in naming a mode's motion, so it may also stretch others.", "The magnetic order has less symmetry than the atoms, and the modes are averaged over its domains, so any splitting that it causes is left out.", "The lines are at their harmonic, transverse frequencies. Stability away from Γ wasn't calculated. Intensities are areas, averaged over directions and for a mole of the formula as it's written. A relative one has the largest as 100, and is null where symmetry forbids the line. Brackets give the direction of the field that is absorbed. Only the main shares of the kinetic energy are given.", "The values leave out spin–orbit coupling.", "The remaining notes are on the crystal's structure and ground state.", "r²SCAN+U can choose the wrong magnetic order, or give one to a crystal that really has none.", "A U can give moments to a compound with one d electron that really has none, as it does the metal SrVO₃, and VO₂, whose ions really pair."], "structure": {"cell": {"a": 4.814, "c": 9.144}, "sites": [["Ti", "2a", 0, 0, 0], ["Ta", "4e", 0, 0, 0.3292], ["O", "4f", 0.3139, 0.3139, 0], ["O", "8j", 0.2924, 0.2924, 0.3227]], "relaxed_in": "r²SCAN+U (U = 1.4 eV on Ti)", "starting_structure": "a calculated one from the Alexandria database"}, "values": {"infrared_active_lines": 12, "strongest_line_cm-1": 588, "its_intensity_km_per_mol": 3770, "total_intensity_km_per_mol": 14421, "highest_polar_longitudinal_frequency_cm-1": 805, "lines": [{"frequency_cm-1": 51, "symmetry": "Eg", "relative_intensity": null, "raman_active": true, "kinetic_energy": "Ta 98%"}, {"frequency_cm-1": 117, "symmetry": "B1u", "relative_intensity": null, "raman_active": false, "kinetic_energy": "Ta 88%"}, {"frequency_cm-1": 133, "symmetry": "B1g", "relative_intensity": null, "raman_active": true, "kinetic_energy": "O 100%"}, {"frequency_cm-1": 149, "symmetry": "Eu (⊥ c)", "relative_intensity": 0, "raman_active": false, "kinetic_energy": "Ta 55%, Ti 34%"}, {"frequency_cm-1": 192, "symmetry": "Eg", "relative_intensity": null, "raman_active": true, "kinetic_energy": "Ta 97%"}, {"frequency_cm-1": 202, "symmetry": "B2g", "relative_intensity": null, "raman_active": true, "kinetic_energy": "Ta 83%, O 17%"}, {"frequency_cm-1": 205, "symmetry": "A1u", "relative_intensity": null, "raman_active": false, "kinetic_energy": "O 100%"}, {"frequency_cm-1": 211, "symmetry": "A2g", "relative_intensity": null, "raman_active": false, "kinetic_energy": "O 100%"}, {"frequency_cm-1": 212, "symmetry": "Eu (⊥ c)", "relative_intensity": 59, "raman_active": false, "kinetic_energy": "O 43%, Ta 30%, Ti 27%"}, {"frequency_cm-1": 215, "symmetry": "A2u (∥ c)", "relative_intensity": 59, "raman_active": false, "kinetic_energy": "Ti 51%, Ta 25%, O 23%"}, {"frequency_cm-1": 228, "symmetry": "Eg", "relative_intensity": null, "raman_active": true, "kinetic_energy": "O 99%"}, {"frequency_cm-1": 229, "symmetry": "A1g", "relative_intensity": null, "raman_active": true, "kinetic_energy": "Ta 97%"}, {"frequency_cm-1": 232, "symmetry": "B1u", "relative_intensity": null, "raman_active": false, "kinetic_energy": "Ti 86%"}, {"frequency_cm-1": 263, "symmetry": "Eu (⊥ c)", "relative_intensity": 32, "raman_active": false, "kinetic_energy": "Ti 53%, O 46%"}, {"frequency_cm-1": 282, "symmetry": "Eu (⊥ c)", "relative_intensity": 0, "raman_active": false, "kinetic_energy": "Ti 50%, Ta 28%, O 22%"}, {"frequency_cm-1": 297, "symmetry": "Eu (⊥ c)", "relative_intensity": 0, "raman_active": false, "kinetic_energy": "O 81%, Ti 15%"}, {"frequency_cm-1": 301, "symmetry": "A2u (∥ c)", "relative_intensity": 60, "raman_active": false, "kinetic_energy": "O 59%, Ti 38%"}, {"frequency_cm-1": 311, "symmetry": "B1g", "relative_intensity": null, "raman_active": true, "kinetic_energy": "O 100%"}, {"frequency_cm-1": 390, "symmetry": "Eg", "relative_intensity": null, "raman_active": true, "kinetic_energy": "O 97%"}, {"frequency_cm-1": 398, "symmetry": "B2u", "relative_intensity": null, "raman_active": false, "kinetic_energy": "O 100%"}, {"frequency_cm-1": 410, "symmetry": "B1u", "relative_intensity": null, "raman_active": false, "kinetic_energy": "O 91%"}, {"frequency_cm-1": 420, "symmetry": "A2g", "relative_intensity": null, "raman_active": false, "kinetic_energy": "O 100%"}, {"frequency_cm-1": 427, "symmetry": "A1g", "relative_intensity": null, "raman_active": true, "kinetic_energy": "O 98%"}, {"frequency_cm-1": 429, "symmetry": "Eu (⊥ c)", "relative_intensity": 0, "raman_active": false, "kinetic_energy": "O 90%"}, {"frequency_cm-1": 437, "symmetry": "Eg", "relative_intensity": null, "raman_active": true, "kinetic_energy": "O 99%", "motion": "stretches Ta–O"}, {"frequency_cm-1": 453, "symmetry": "B2g", "relative_intensity": null, "raman_active": true, "kinetic_energy": "O 88%"}, {"frequency_cm-1": 489, "symmetry": "Eu (⊥ c)", "relative_intensity": 57, "raman_active": false, "kinetic_energy": "O 93%", "motion": "stretches Ta–O"}, {"frequency_cm-1": 514, "symmetry": "A2u (∥ c)", "relative_intensity": 7, "raman_active": false, "kinetic_energy": "O 99%", "motion": "stretches Ta–O"}, {"frequency_cm-1": 558, "symmetry": "B1u", "relative_intensity": null, "raman_active": false, "kinetic_energy": "O 99%", "motion": "stretches Ta–O"}, {"frequency_cm-1": 571, "symmetry": "Eg", "relative_intensity": null, "raman_active": true, "kinetic_energy": "O 99%", "motion": "stretches Ta–O"}, {"frequency_cm-1": 588, "symmetry": "Eu (⊥ c)", "relative_intensity": 100, "raman_active": false, "kinetic_energy": "O 96%", "motion": "stretches Ta–O"}, {"frequency_cm-1": 617, "symmetry": "A1g", "relative_intensity": null, "raman_active": true, "kinetic_energy": "O 100%", "motion": "stretches Ta–O"}, {"frequency_cm-1": 633, "symmetry": "B1u", "relative_intensity": null, "raman_active": false, "kinetic_energy": "O 97%", "motion": "stretches Ta–O"}, {"frequency_cm-1": 637, "symmetry": "B2g", "relative_intensity": null, "raman_active": true, "kinetic_energy": "O 97%", "motion": "stretches Ta–O"}, {"frequency_cm-1": 648, "symmetry": "A1g", "relative_intensity": null, "raman_active": true, "kinetic_energy": "O 99%", "motion": "stretches Ta–O"}, {"frequency_cm-1": 793, "symmetry": "A2u (∥ c)", "relative_intensity": 7, "raman_active": false, "kinetic_energy": "O 99%", "motion": "stretches Ta–O"}, {"frequency_cm-1": 819, "symmetry": "B2g", "relative_intensity": null, "raman_active": true, "kinetic_energy": "O 99%", "motion": "stretches Ta–O"}]}, "ground_state": {"method": "r²SCAN+U", "program": "dft", "energy_above_hull_meV_per_atom": 18, "magnetic_order": "antiferromagnetic"}, "notes_on_the_results": {"notes": ["The Born charges, as means over directions and each element's atoms, are 1.04 for Ti, 8.09 for Ta and −2.87 for O. A line's dipole needn't follow from the mean Born charges, since their principal values run from −0.97 to 3.19 for Ti, from 6.36 to 9.67 for Ta and from −4.90 to −1.24 for O."]}, "run_times": {"this_property": ["r²SCAN+U finite-difference Γ-point phonons with their ground state (36 atoms, 90 k-points, spin-polarised): 3.5 h on 16 vCPUs (AMD EPYC).", "r²SCAN+U single point with Berry-phase polarisation, 31 runs (36 atoms, 128 k-points, spin-polarised): 3.6 to 15 min each on 16 vCPUs, summing to 3.6 h.", "HSE06 single point (36 atoms, 24 k-points, spin-polarised): 14 min on 16 vCPUs (AMD EPYC).", "HSE06 DFPT permittivity and Born charges with their ground state (36 atoms, 24 k-points, spin-polarised): 1.8 h on 32 vCPUs (AMD EPYC).", "Together these used 175 vCPU-hours."]}}